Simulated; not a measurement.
{"material": "amorphous SiO₂/largely crystalline HfO₂ with an oxide layer of 50% Al and 50% Dy", "family": "dipole layers between amorphous silica and largely crystalline hafnia", "design": {"dopant": "Al", "codopant": "Dy", "share": 50}, "added_cations_1e14_per_cm2": {"Al": 3.63, "Dy": 3.63}, "method": "Learned potentials made this structure. NEP89 quenched the two films, and PET-MAD relaxed them, and then, with every mass set to 25 u, melted the middle of the stack at 5000 K, held it at 3200 K for 4.5 ps, cooled it to 1400 K in 9 ps and then to 100 K, and relaxed it. r²SCAN in our DFT code at 500 eV (PAW, Γ point, dipole correction) then relaxed it for up to 12 steps, towards 0.12 eV/Å. Atoms tagged 0 stayed where the potentials put them, and those tagged 2 moved as one body. The undoped stacks' and crystalline oxides' values were calculated beforehand in our DFT code, with the same PAW files. A threshold shift is the vacuum step of a blank, which is the same stack with a layer of HfO₂, less this stack's. The learned potential is poor for open 4f shells, so it melted Y in place of Dy, and only the DFT relaxation tells the two apart. There Dy is trivalent, with its 4f electrons held in the core, so their levels are left out of the gap.", "check_against_measurements": "This method missed its check: for six elements, differences between mean shifts were 0.32 V off, where 0.25 was allowed and predicting no change gives 0.44. That supports a large change's direction, and not its size. The other quantities are unchecked. Measured with Al alone, in other stacks: +40 mV for each 10¹⁴/cm² (Suarez-Segovia et al., IEEE Electron Device Letters), and +0.12 V for 0.56 nm of its oxide (Zheng et al., IEEE Transactions on Electron Devices, 2022). Measured with Dy alone, in other stacks: about −0.25 V from a 1 nm cap, of which an unknown share reached the interface (Van Elshocht et al., Journal of Vacuum Science and Technology B 27, 209, 2009).", "limits": "There is no silicon channel, gate metal or fixed charge, and the layer was put at the interface by hand. The potentials have no explicit long-range electrostatics. PET-MAD's energies favour large dipoles more than r²SCAN's do, so it probably exaggerates differences between layers. The slab's free faces can set its gap. The melt's height is fixed by an assumed volume for each oxide, which the added thickness mostly repeats.", "note": "This is one small glass. Its step scatters from glass to glass by 0.6 to 1.2 V, depending on the layer, so only the mean of many is a prediction. A state's shares are as our DFT code divides it among the atoms, and another division would give other shares.", "caution": "Some of these results are doubtful; see the notes after them.", "zero_of_the_shifts": "The blank only adds HfO₂ to HfO₂, which should shift nothing, yet its vacuum step lies 0.26 ± 0.05 V from that of the stack with no layer, for an unknown cause. So the zero of these shifts is unsure by about that much, and those from the blank were mostly more negative than the measured ones. This layer's mean shift is negative from the blank and positive from the stack with no layer, so the calculation doesn't show which way it moves a threshold.", "threshold_shift_of_all_cells_V": {"mean": -0.203, "standard_error": 0.077, "cells": 127, "mean_from_the_stack_with_no_layer": 0.067}, "r2SCAN": {"vacuum_step_hafnia_less_silica_eV": 0.087, "slab_gap_eV": 3.89, "highest_filled_state_shares": {"O": 0.96, "Si": 0.0, "Hf": 0.04, "Dy": 0.0, "Al": 0.0}, "lowest_empty_state_shares": {"O": 0.67, "Si": 0.17, "Hf": 0.1, "Dy": 0.04, "Al": 0.02}, "threshold_shift_V": -0.835, "largest_force_left_eV_per_angstrom": 0.557, "dopants": {"Al": {"effective_coordination_number": 3.91, "oxygen_bond_angstrom": 1.758, "share_of_its_oxygens_on_Si": 0.4, "share_of_its_oxygens_on_Hf": 0.6}, "Dy": {"effective_coordination_number": 4.45, "oxygen_bond_angstrom": 2.227, "share_of_its_oxygens_on_Si": 0.47, "share_of_its_oxygens_on_Hf": 0.53}}, "Si_O_Si_bridges": 43, "oxygens_on_one_Si": 10, "O_O_bonds": 0}, "structure_from_the_learned_potentials": {"cell_angstrom": [10.5, 10.5, 29.0], "elements": "O Si Si O Si Si O O O O O O O O Si Si O Si O O Si O Si O O O O O O O O O Si Si Si Si O Si O O O O O O O O O Si Si Si O O Si O Si Si Si O O Si O Si O O O O O O O O Si O O O O Hf O Hf Hf O O Hf O O Hf O O O O O O O O O Hf O O O O Hf Hf O Hf Hf Hf O O Hf O Hf O O Hf Hf Hf O Hf O Hf Hf O Hf O O O O O O O O O O O O Hf O O Hf O O Hf Hf O O Dy Dy O O O Dy Al O Al O O O O O O Al Al O Dy O", "tags": "00111101010010011110101010000111100000111001111110000100010111100000100121211221211121122222111212121221122221222221121211111112212111122221121211111111111111111111", "positions_angstrom": [[3.792, 8.636, 7.856], [7.759, 6.128, 6.123], [9.754, 1.173, 9.636], [6.239, 9.244, 12.25], [10.419, 8.793, 9.109], [1.582, 10.267, 10.951], [2.529, 9.743, 5.927], [3.864, 4.957, 9.99], [0.84, 8.974, 7.731], [9.657, 7.371, 9.189], [9.82, 1.981, 8.259], [0.315, 0.647, 6.239], [0.887, 8.916, 10.432], [5.934, 2.507, 5.833], [5.158, 8.145, 8.598], [5.906, 0.309, 12.161], [0.647, 1.076, 10.536], [3.195, 1.186, 9.237], [1.518, 6.896, 16.554], [5.305, 6.587, 8.215], [3.226, 10.016, 13.294], [7.894, 6.068, 7.734], [3.363, 3.806, 11.049], [7.062, 10.428, 5.787], [6.588, 3.122, 9.818], [6.581, 5.103, 5.675], [7.075, 1.338, 7.985], [5.059, 8.904, 5.55], [7.426, 7.683, 5.714], [5.024, 8.347, 10.167], [3.72, 8.669, 12.522], [4.433, 0.6, 12.866], [7.954, 3.575, 10.604], [0.003, 4.905, 6.262], [1.467, 10.311, 7.012], [2.9, 5.617, 6.056], [6.392, 8.9, 7.855], [5.436, 4.038, 6.141], [1.983, 3.691, 12.017], [5.448, 6.695, 12.2], [8.919, 2.208, 10.587], [0.161, 3.307, 6.109], [8.515, 2.015, 5.936], [7.754, 3.904, 12.156], [1.836, 0.04, 12.53], [8.787, 1.964, 14.686], [3.062, 2.523, 10.128], [8.369, 0.624, 13.843], [6.089, 1.67, 9.238], [7.073, 1.446, 6.367], [10.377, 5.223, 7.861], [4.625, 1.343, 8.565], [3.629, 8.592, 6.22], [8.7, 4.851, 9.89], [6.535, 8.962, 6.216], [9.963, 1.967, 6.639], [4.356, 5.309, 8.48], [1.711, 5.409, 14.528], [9.2, 5.596, 5.541], [1.52, 5.074, 12.91], [3.033, 10.44, 10.257], [5.105, 8.176, 11.778], [9.417, 10.109, 9.274], [1.372, 5.433, 5.588], [4.016, 4.548, 5.469], [2.956, 5.472, 7.682], [5.168, 4.098, 7.756], [2.117, 0.875, 8.086], [9.484, 0.477, 12.715], [3.246, 7.139, 5.649], [9.157, 5.873, 8.714], [6.066, 0.776, 10.617], [4.353, 7.366, 23.531], [4.17, 2.344, 15.222], [0.855, 10.18, 23.486], [4.668, 8.132, 18.199], [4.158, 9.257, 19.847], [0.855, 3.56, 21.996], [4.355, 8.812, 22.009], [0.94, 2.589, 14.705], [6.107, 4.975, 21.514], [2.427, 10.428, 19.402], [7.45, 5.225, 17.617], [0.578, 0.594, 16.25], [4.354, 3.559, 21.998], [7.957, 3.604, 19.851], [10.151, 8.838, 17.654], [6.106, 10.225, 21.524], [0.854, 4.926, 23.471], [7.852, 10.18, 23.485], [7.857, 4.927, 23.471], [2.605, 4.974, 21.515], [5.876, 9.504, 17.735], [8.396, 0.96, 19.108], [0.976, 7.365, 18.542], [7.852, 2.122, 23.527], [10.342, 8.028, 14.989], [7.852, 7.367, 23.529], [6.119, 2.358, 18.187], [6.103, 6.222, 23.101], [8.524, 5.221, 13.627], [4.352, 2.12, 23.529], [0.855, 8.814, 22.011], [9.638, 2.643, 19.187], [6.265, 5.862, 16.116], [2.605, 2.445, 21.714], [9.605, 7.699, 21.719], [7.854, 8.813, 22.01], [9.603, 10.226, 21.529], [6.194, 4.103, 18.857], [6.103, 7.699, 21.718], [2.604, 10.226, 21.526], [9.604, 6.22, 23.101], [9.603, 0.978, 23.11], [2.604, 6.222, 23.101], [4.474, 5.267, 14.565], [8.015, 7.144, 18.339], [0.854, 2.122, 23.525], [9.636, 9.953, 19.341], [6.104, 0.974, 23.108], [2.728, 6.356, 18.853], [1.155, 9.268, 16.088], [7.662, 7.498, 16.367], [0.899, 8.842, 19.936], [0.859, 3.636, 19.852], [6.966, 4.563, 14.759], [3.303, 1.293, 18.404], [9.603, 2.447, 21.715], [4.358, 10.178, 23.483], [4.486, 7.168, 16.373], [4.355, 4.926, 23.471], [0.567, 0.931, 19.357], [6.042, 6.883, 18.84], [9.832, 6.38, 18.756], [3.244, 5.56, 16.189], [9.605, 4.974, 21.513], [6.102, 2.446, 21.715], [7.853, 3.561, 21.996], [2.605, 7.7, 21.719], [9.871, 2.868, 17.314], [2.611, 4.423, 19.302], [2.604, 0.977, 23.109], [2.379, 9.093, 17.752], [0.854, 7.366, 23.53], [5.609, 3.01, 14.012], [2.587, 2.025, 16.437], [4.93, 4.772, 17.171], [4.518, 3.92, 12.203], [2.727, 9.794, 14.805], [0.196, 2.243, 12.755], [10.141, 2.096, 15.807], [9.545, 5.293, 15.285], [4.292, 5.637, 12.868], [2.666, 6.027, 12.299], [8.052, 8.713, 19.738], [2.36, 4.078, 17.297], [10.429, 4.886, 12.68], [8.113, 9.843, 14.742], [4.372, 3.78, 19.863], [8.513, 8.179, 14.922], [0.376, 6.33, 15.336], [6.893, 1.145, 13.157], [6.14, 0.505, 19.188], [8.047, 7.069, 13.657]]}, "structure_after_r2SCAN": {"cell_angstrom": [10.5, 10.5, 29.0], "elements": "O Si Si O Si Si O O O O O O O O Si Si O Si O O Si O Si O O O O O O O O O Si Si Si Si O Si O O O O O O O O O Si Si Si O O Si O Si Si Si O O Si O Si O O O O O O O O Si O O O O Hf O Hf Hf O O Hf O O Hf O O O O O O O O O Hf O O O O Hf Hf O Hf Hf Hf O O Hf O Hf O O Hf Hf Hf O Hf O Hf Hf O Hf O O O O O O O O O O O O Hf O O Hf O O Hf Hf O O Dy Dy O O O Dy Al O Al O O O O O O Al Al O Dy O", "tags": "00111101010010011110101010000111100000111001111110000100010111100000100121211221211121122222111212121221122221222221121211111112212111122221121211111111111111111111", "positions_angstrom": [[3.792, 8.636, 7.856], [7.759, 6.128, 6.123], [9.756, 1.173, 9.642], [6.288, 9.259, 12.251], [10.414, 8.795, 9.109], [1.592, 10.254, 10.924], [2.529, 9.743, 5.927], [3.894, 4.953, 9.977], [0.84, 8.974, 7.731], [9.652, 7.374, 9.173], [9.82, 1.981, 8.259], [0.315, 0.647, 6.239], [0.89, 8.903, 10.422], [5.934, 2.507, 5.833], [5.158, 8.145, 8.598], [5.984, 0.331, 12.124], [0.692, 1.075, 10.467], [3.199, 1.175, 9.231], [1.738, 6.937, 16.384], [5.305, 6.587, 8.215], [3.312, 10.088, 13.217], [7.894, 6.068, 7.734], [3.457, 3.774, 11.029], [7.062, 10.428, 5.787], [6.593, 3.126, 9.815], [6.581, 5.103, 5.675], [7.075, 1.338, 7.985], [5.059, 8.904, 5.55], [7.426, 7.683, 5.714], [5.059, 8.339, 10.171], [3.762, 8.683, 12.527], [4.481, 0.64, 12.706], [7.958, 3.583, 10.606], [0.003, 4.905, 6.262], [1.467, 10.311, 7.012], [2.9, 5.617, 6.056], [6.392, 8.9, 7.855], [5.436, 4.038, 6.141], [2.131, 3.597, 12.038], [5.496, 6.716, 12.238], [8.943, 2.244, 10.566], [0.161, 3.307, 6.109], [8.515, 2.015, 5.936], [7.744, 3.919, 12.156], [1.876, 0.043, 12.491], [9.078, 1.974, 14.445], [3.086, 2.526, 10.088], [8.512, 0.635, 13.656], [6.094, 1.673, 9.231], [7.073, 1.446, 6.367], [10.377, 5.223, 7.861], [4.625, 1.343, 8.565], [3.629, 8.592, 6.22], [8.692, 4.868, 9.893], [6.535, 8.962, 6.216], [9.963, 1.967, 6.639], [4.356, 5.309, 8.48], [1.822, 5.346, 14.442], [9.2, 5.596, 5.541], [1.617, 4.983, 12.854], [3.045, 10.416, 10.229], [5.153, 8.191, 11.788], [9.418, 10.112, 9.263], [1.372, 5.433, 5.588], [4.016, 4.548, 5.469], [2.956, 5.472, 7.682], [5.168, 4.098, 7.756], [2.117, 0.875, 8.086], [9.549, 0.445, 12.465], [3.246, 7.139, 5.649], [9.157, 5.873, 8.714], [6.152, 0.743, 10.565], [4.712, 7.241, 23.299], [4.655, 2.119, 15.11], [1.215, 10.055, 23.254], [4.91, 8.571, 17.645], [4.54, 9.334, 19.508], [1.214, 3.435, 21.764], [4.715, 8.687, 21.777], [1.226, 2.407, 14.576], [6.467, 4.85, 21.283], [2.725, 10.459, 19.237], [7.724, 5.334, 17.635], [0.591, 0.48, 16.16], [4.714, 3.434, 21.766], [8.291, 3.457, 19.662], [10.348, 8.614, 17.505], [6.466, 10.1, 21.293], [1.214, 4.801, 23.239], [8.212, 10.055, 23.254], [8.216, 4.802, 23.239], [2.965, 4.849, 21.283], [5.929, 10.059, 17.226], [8.721, 0.831, 18.854], [1.348, 7.143, 18.421], [8.212, 1.997, 23.295], [10.621, 8.052, 14.736], [8.212, 7.242, 23.298], [6.512, 2.376, 17.903], [6.463, 6.097, 22.869], [8.66, 5.28, 13.543], [4.712, 1.995, 23.297], [1.214, 8.689, 21.78], [9.952, 2.534, 18.975], [6.417, 6.069, 16.226], [2.965, 2.32, 21.482], [9.964, 7.574, 21.488], [8.214, 8.688, 21.778], [9.963, 10.101, 21.298], [6.538, 4.037, 18.754], [6.463, 7.574, 21.486], [2.964, 10.101, 21.295], [9.963, 6.096, 22.869], [9.962, 0.854, 22.878], [2.964, 6.097, 22.869], [4.497, 5.085, 14.473], [8.52, 7.205, 18.007], [1.214, 1.997, 23.294], [9.963, 9.845, 19.173], [6.464, 0.85, 22.876], [2.883, 5.85, 18.418], [1.29, 9.226, 15.972], [8.064, 7.488, 16.029], [1.291, 8.756, 19.691], [1.194, 3.452, 19.616], [7.098, 4.849, 14.724], [3.316, 1.626, 18.373], [9.963, 2.322, 21.484], [4.718, 10.053, 23.251], [4.628, 7.21, 16.083], [4.715, 4.801, 23.24], [0.845, 0.825, 19.177], [6.396, 7.352, 18.03], [10.211, 6.224, 18.583], [3.401, 5.495, 16.145], [9.965, 4.849, 21.282], [6.462, 2.322, 21.483], [8.213, 3.436, 21.765], [2.965, 7.575, 21.487], [10.076, 2.922, 17.114], [2.973, 3.846, 18.87], [2.964, 0.852, 22.877], [2.683, 9.21, 17.519], [1.214, 7.241, 23.298], [5.872, 3.201, 13.95], [2.938, 1.736, 16.071], [5.145, 4.835, 17.178], [4.653, 3.909, 12.119], [2.891, 10.006, 14.767], [0.308, 2.215, 12.671], [10.377, 2.05, 15.68], [9.72, 5.368, 15.168], [4.338, 5.607, 12.823], [2.719, 5.966, 12.198], [8.391, 8.596, 19.528], [2.645, 3.775, 16.864], [10.536, 4.721, 12.595], [8.323, 9.861, 14.574], [4.757, 3.583, 19.681], [8.8, 8.205, 14.582], [0.572, 6.364, 15.19], [7.003, 1.169, 13.082], [6.508, 0.579, 18.978], [8.484, 7.152, 13.228]]}, "notes_on_the_results": {"known_limit": "Where our DFT code holds a lanthanide's 4f shell in the core, it uses pslibrary's PAW files with an added f projector. That projector was set by agreement with VASP, so a repeat in VASP isn't wholly independent. "}, "run_times": ["melt and quench of 2 cells with the learned potential PET-MAD, 64 runs (164 atoms): 2,225 to 6,183 s each on 4 vCPUs (AMD EPYC, Intel Xeon).", "r²SCAN relaxation in our DFT code, 128 runs (164 atoms): 113 to 864 s each on 16 vCPUs (AMD EPYC, Intel Xeon).", "HSE06 single point in our DFT code, 4 runs (164 atoms): 510 to 821 s each on 16 vCPUs (AMD EPYC, Intel Xeon)."]}